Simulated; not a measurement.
{"molecule": "ZnPh2", "what": "The cross section and rate for the ionisation of diphenylzinc by electrons, with its polarisability, in the gas", "formula": "C12H10Zn", "ligands": {"Ph": "phenyl"}, "about": "Each species is calculated as one molecule in vacuum, in its lowest form found. Molecules are chosen to fill series, and some have never been made.", "series": ["The ions of MPh2, in the gas", "The ions of ZnPhX, in the gas", "The ions of ZnX2, in the gas", "The ions of ZnH₂₋ₙPhₙ, in the gas", "The ions of ZnMe₂₋ₙPhₙ, in the gas", "The ions of ZnEt₂₋ₙPhₙ, in the gas"], "method": {"structure": "The lowest form found of the neutral, a singlet, from starts that the learned potential OrbMol-v2 proposed. It was relaxed in ωB97X-D3(BJ), in PySCF.", "cross_section": "The binary-encounter-Bethe (BEB) model of Kim and Rudd (Phys. Rev. A 50, 3954), a formula with no fitted constant, on the binding and kinetic energies of Hartree–Fock orbitals from PySCF 2.15.1. Those are in def2-TZVP. The level with the largest share (100%) of the orbital that ωB97X-D3(BJ)'s ion lacks is moved to ωB97M-V's vertical ionisation energy, as is any that lies above that, and the others keep Hartree–Fock's energies, which are often too deep. The rates depend strongly on those levels, so they're rougher than the peak. It's the total over all the ions that a collision gives, but leaves out excitation followed by autoionisation. Orbitals of like energies are listed together. Atoms beyond Ne have that basis uncontracted, and SBKJC core potentials, after Huo and Kim (Chem. Phys. Lett. 319, 576). Ionisation from those cores is left out.", "on_G₀W₀'s_levels": "The same sum, on ωB97X-D3(BJ)'s orbitals in that basis, with their binding energies from PySCF's G₀W₀ (density-fitted, by analytic continuation), and with no level moved. Each estimates a band of the photoelectron spectrum, without spin–orbit coupling, though beyond about 20 eV a real band often breaks up into satellites. Levels that DFT puts deeper than 40 eV only keep DFT's energies, and are marked so. A level's make-up is Löwdin's, in the free atoms' orbitals.", "dipole_and_polarisability": "ωB97M-V without its VV10 term, in PySCF, with all electrons in x2c-TZVPPall and diffuse functions. The polarisability is the electronic part alone, from the dipole in small static fields."}, "checks_against_measurements": ["On 13 measured peak cross sections of main-group molecules (etchants, CO2 and halides of Si, Ga, Ge and Sn), BEB on Hartree–Fock's levels is off by a mean of 1.54 Å² (20.6%), and it misses the limits that were set beforehand (20% in values, 50% in their differences, and 85% of those with the right sign). Its mean signed error is -9.8%, and its largest is 3.71 Å². Its differences between related molecules are 38% off, and 10 of the 11 that are clearly not zero have the right sign. On those 13, BEB on G₀W₀'s levels is off by 22.7%, and misses the limits too. On 7 more (alcohols, oxides of nitrogen and C2H2), which are too few to judge, the two are off by 12.5% and 20.6%, or 16.1% and 19.5% with a rough value for SiMe4.", "The rates, and the cross sections away from the peak, aren't checked.", "On 240 measured photoelectron bands up to 20 eV, of 50 small closed-shell molecules with no metal (matched in order), G₀W₀ is off by a mean of 0.24 eV (1.6%) and at most 1.0 eV, which passes the limit of 3% that was set beforehand. On 58 measured first bands of closed shells, many with heavy atoms, G₀W₀ is off by a mean of 0.15 eV (1.3%) and at most 0.5 eV, which passes the limit of 3% that was set beforehand. Radicals' aren't checked.", "On 16 measured polarisabilities (of hydrides, halides, three metallocenes and OsO4), ωB97M-V is off by a mean of 0.31 Å³ (3.6%), which passes the limit of 6% that was set beforehand, as do its trends. It had no case like this one, so this counts as unchecked."], "doubts": ["Some of these results are doubtful; see the notes after them."], "vertical_ionisation_energy_eV": {"ωB97M-V": 8.91, "PBE0-D3(BJ)": 8.55, "r²SCAN-D4": 8.3, "B2GP-PLYP-D3(BJ)": 8.97}, "Hartree–Fock_orbitals_[binding_eV,kinetic_eV,electrons]": [[9.0, 28.0, 8, "moved to the ionisation energy"], [10.4, 39.7, 2], [11.8, 41.0, 2], [13.1, 37.8, 4], [13.4, 24.2, 4], [14.7, 34.6, 2], [14.9, 38.6, 2], [15.7, 32.2, 4], [16.6, 40.5, 6], [16.8, 34.0, 2], [18.7, 26.2, 2], [18.7, 34.6, 2], [20.9, 185.7, 2], [21.4, 266.8, 4], [21.6, 302.5, 4], [21.8, 39.5, 2], [22.2, 69.8, 4], [22.4, 117.7, 2], [27.2, 42.8, 8], [30.9, 39.2, 4], [106.1, 151.2, 6], [158.4, 79.2, 2], [305.5, 435.9, 24]], "BEB_cross_section_Å²": {"10 eV": 0.831, "12 eV": 2.56, "15 eV": 5.53, "20 eV": 11.1, "30 eV": 19.4, "50 eV": 26.4, "70 eV": 27.9, "100 eV": 27.1, "200 eV": 21.8, "500 eV": 13.1, "1000 eV": 8.04}, "its_peak": {"eV": 74, "Å²": 27.9}, "BEB_rate_coefficient_for_Maxwellian_electrons_m³_per_s": {"kT = 2 eV": {"value": 1.2e-15, "with_the_methods'_highest_and_lowest_ionisation_energies": [1.2e-15, 1.8e-15]}, "kT = 3 eV": {"value": 8e-15, "with_the_methods'_highest_and_lowest_ionisation_energies": [7.8e-15, 1e-14]}, "kT = 5 eV": {"value": 4.4e-14, "with_the_methods'_highest_and_lowest_ionisation_energies": [4.3e-14, 5.1e-14]}, "kT = 10 eV": {"value": 2e-13, "with_the_methods'_highest_and_lowest_ionisation_energies": [2e-13, 2.2e-13]}}, "on_G₀W₀'s_levels": {"G₀W₀_levels_[binding_eV,kinetic_eV,electrons,make-up]": [[9.0, 30.9, 8, "98% C 2p"], [9.4, 41.0, 2, "81% C 2p"], [10.9, 44.7, 2, "60% C 2p, 25% Zn 4s"], [12.0, 39.0, 4, "69% C 2p, 29% H 1s"], [12.3, 27.6, 4, "94% C 2p"], [13.3, 35.6, 2, "72% C 2p, 23% H 1s"], [13.5, 51.2, 2, "63% C 2p"], [14.3, 33.2, 4, "72% C 2p, 25% H 1s"], [14.6, 52.3, 4, "91% C 2p"], [15.1, 52.5, 2, "44% C 2p, 33% H 1s"], [15.3, 35.5, 2, "43% C 2p, 37% H 1s"], [16.4, 160.1, 2, "48% Zn 3d, 28% C 2p"], [16.6, 292.2, 8, "96% Zn 3d"], [17.0, 35.5, 2, "60% C 2p, 26% H 1s"], [17.2, 97.7, 2, "48% C 2p, 28% Zn 3d"], [19.2, 52.4, 2, "50% C 2p, 30% C 2s"], [19.3, 40.7, 6, "52% C 2p, 30% C 2s"], [23.2, 43.3, 8, "60% C 2s, 28% C 2p"], [26.1, 39.7, 4, "72% C 2s"], [90.5, 150.6, 6, "100% Zn 3p", "DFT's"], [137.8, 78.8, 2, "99% Zn 3s", "DFT's"], [279.6, 435.4, 24, "99% C 1s", "DFT's"]], "BEB_cross_section_Å²": {"10 eV": 0.735, "12 eV": 2.51, "15 eV": 6.15, "20 eV": 12.7, "30 eV": 22.1, "50 eV": 29.7, "70 eV": 31.2, "100 eV": 30.4, "200 eV": 24.4, "500 eV": 14.6, "1000 eV": 9.01}, "its_peak": {"eV": 73, "Å²": 31.2}, "BEB_rate_coefficient_for_Maxwellian_electrons_m³_per_s": {"kT = 2 eV": 1.3e-15, "kT = 3 eV": 8.6e-15, "kT = 5 eV": 4.9e-14, "kT = 10 eV": 2.3e-13}, "agreement": "Its first level, at 9.01 eV, is 1% above ωB97M-V's vertical ionisation energy. Its peak is 12% above that on Hartree–Fock's levels, and its rate at kT = 3 eV is 8% above theirs."}, "in_ωB97M-V": {"dipole_moment_D": 0.0, "mean_polarisability_Å³": 25.0}, "atoms_in_ωB97X-D3(BJ)_Å": "Zn 0.000 0.000 0.000; C -1.939 1.547 -1.551; C -3.210 1.927 -1.989; C -4.343 1.286 -1.484; C -4.196 0.266 -0.541; C -2.921 -0.107 -0.108; C -1.761 0.522 -0.601; H -1.070 2.069 -1.966; H -3.318 2.727 -2.728; H -5.340 1.581 -1.824; H -5.080 -0.241 -0.141; H -2.839 -0.911 0.632; C 2.368 0.084 1.716; C 3.641 -0.294 2.153; C 4.341 -1.296 1.479; C 3.764 -1.915 0.369; C 2.491 -1.532 -0.061; C 1.761 -0.525 0.600; H 1.844 0.874 2.265; H 4.088 0.196 3.023; H 5.337 -1.594 1.819; H 4.308 -2.701 -0.164; H 2.065 -2.036 -0.936", "notes_on_the_results": {"doubts": ["In r²SCAN-D4, ZnPh2⁺ at the neutral's structure slid away from the electronic state that it started in."]}, "run_times": ["ωB97X-D3(BJ) relaxations of a neutral species, with its vibrations, and its single points in four functionals and with spin–orbit coupling, and its ions at that structure, its Hartree–Fock orbitals and its dipole in small fields, in PySCF (23 atoms): 1,171 s on 16 vCPUs (AMD EPYC).", "ωB97X-D3(BJ) single points of a neutral and its cation, with the neutral's Hartree–Fock orbitals and G0W0 levels, in PySCF (23 atoms): 317 s on 16 vCPUs (Intel Xeon)."]}